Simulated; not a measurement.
{"formula": "V2Ga5", "space_group": "P4/mbm", "property": "relaxed structure and formation energy", "method": {"name": "r²SCAN", "program": "dft", "known_error": "On magnetic metals in our tests, it missed measured formation enthalpies by 0.08 eV per atom and volumes by 2% on average. Its competing phases and elements may have used one too. Put on one zero, their energies agreed within 0.13 meV per atom in nine of ten, but about one magnetic run in fifty ended in another state."}, "notes": ["A learned potential took the relaxation's first steps, and DFT finished it. No distortion of lower symmetry was looked for, except any that an order of spins or orbitals brings, so the crystal may be unstable against one.", "The hull is built from a list of measured and predicted phases of these elements, in the same method. Most of those were relaxed by a learned potential and then loosely by DFT, which in a few left the potential's cell as it was.", "In our tests the cohesive energies of 22 transition metals missed by 0.4 eV per atom on average, and a compound carries its elements' errors in proportion.", "The states at the Fermi level are averaged over about 0.1 eV.", "A label such as Ga1 counts that element's sites, in the structure's order.", "The formation energy is relative to bcc V and α-Ga.", "Our list of phases has no other structure of this formula, so none was compared."], "caution": "Some of these results are doubtful; see the notes after them.", "values": {"formation_energy_eV_per_atom": -0.305, "energy_above_hull_meV_per_atom": 0, "cohesive_energy_eV_per_atom": 3.67, "band_gap_eV": 0.0, "states_at_fermi_level_per_eV_per_atom": 0.19, "unenhanced_sommerfeld_coefficient_mJ_per_K2_per_mol_of_atoms": 0.45, "density_g_per_cm3": 6.92, "volume_Å3_per_atom": 15.45, "magnetic_order": "antiferromagnetic", "kind_of_order_is_decided_in_this_method": true, "net_moment_μB_per_formula_unit": 0.0, "dimensions_of_bonding": 3, "is_polar": false, "nearest_neighbours_Å": {"V–Ga": 2.65, "Ga–Ga": 2.69}, "neighbours": {"V": "10 Ga (2 at 2.65, 4 at 2.70 and 4 at 2.74 Å) and 2 V at 2.70 Å", "Ga1": "4 V at 2.65 Å and 6 Ga (2 at 2.70 and 4 at 2.71 Å)", "Ga2": "6 Ga at 2.69 to 2.99 Å and 4 V (2 at 2.70 and 2 at 2.74 Å)"}, "lowest_mixture_of_other_formulas": [{"formula": "V8Ga41", "space_group": "R-3", "share_of_atoms": 0.636, "formation_energy_eV_per_atom": -0.173, "structure_is_from": "the Materials Project"}, {"formula": "VGa", "space_group": "P4/mmm", "share_of_atoms": 0.364, "formation_energy_eV_per_atom": -0.301, "structure_is_by_analogy": true}], "energy_above_that_mixture_meV_per_atom": -85}, "measured": ["Measured at an unlisted temperature: a = 8.968 Å and c = 2.693 Å (Zeitschrift für Kristallographie 121, 441, 1965; COD 9008112). The relaxed volume is 0.1% smaller. In the measured cell, the relaxed fractional coordinates put every atom within 0.03 Å of its measured place.", "The measured enthalpy of formation is −0.172 ± 0.018 eV per atom, by high-temperature direct synthesis calorimetry, taken here to be of the form with space group P4/mbm (Meschel and Kleppa, Journal of Alloys and Compounds, 1999).", "A measured enthalpy of formation is usually for about 298 K, and from the elements in their standard states. It includes zero-point motion and the heat that the compound and its elements take up from 0 K, which a calculated formation energy leaves out.", "Measured: Sommerfeld coefficient 2.39 mJ/(K²·mol of atoms).", "Measured: band gap 0 eV (Mn2Hg5 type, a metal, no gap).", "Measured: formation enthalpy -116 kJ/mol, or -0.172 eV/atom (powder, 298 K, direct synthesis calorimetry).", "Measured: formation enthalpy -116 kJ/mol (powder, 298 K, direct synthesis calorimetry).", "Measured: volume 15.47 Å³/atom (diffraction)."], "structure": {"cell": {"a": 8.952, "c": 2.699}, "sites": [["V", "4g", 0.1797, 0.6797, 0], ["Ga", "2c", 0, 0.5, 0.5], ["Ga", "8j", 0.06, 0.2038, 0.5]], "relaxed_in": "r²SCAN", "before_relaxation": {"source": "a measured one from the Crystallography Open Database", "space_group": "P4/mbm", "cell": {"a": 8.968, "c": 2.693}, "sites": [["V", "4g", 0.1803, 0.6803, 0], ["Ga", "2c", 0, 0.5, 0.5], ["Ga", "8j", 0.0603, 0.2063, 0.5]]}}, "notes_on_the_results": {"notes": ["The relaxed crystal is itself among the listed phases, one from the Materials Project, and the Materials Project or the COD lists a sample in its space group.", "Only some starts reach its moments, and DFT often gives such a metal moments that the real one lacks, so this one's may not be real.", "It has no gap, as the valence and conduction bands overlap, by at least 0.42 eV."]}, "run_times": {"relaxation_and_ground_state": ["r²SCAN single point, 16 runs (14 atoms): from 8 s (40 k-points, spin-polarised) to 1.8 min (144 k-points, spin-polarised, light settings) on 4 vCPUs (AMD EPYC), summing to 6.8 min.", "r²SCAN single point, 11 runs (28 atoms, spin-polarised): from 10 s (72 k-points, light settings) to 23 s (192 k-points) on 16 vCPUs (AMD EPYC), summing to 2.5 min.", "r²SCAN relaxation, 5 runs (spin-polarised): from 18 s (14 atoms, 162 k-points, 5 steps) to 25 s (28 atoms, 90 k-points, 6 steps) on 16 vCPUs (AMD EPYC), summing to 1.8 min.", "r²SCAN single point with band energies, 3 runs (28 atoms, 192 k-points, spin-polarised): from 38 s (bands at 30 k-points) to 1.9 min (bands at 190 k-points) on 16 vCPUs (AMD EPYC), summing to 3.5 min.", "Together these used 2.5 vCPU-hours."]}}